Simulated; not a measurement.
{"formula": "Ni2Nb9S6", "space_group": "P-62m", "property": "optical response and colour of a metal", "method": {"name": "r²SCAN", "program": "dft", "known_error": "In our tests on 21 metals, its reflectance near 633 nm missed the measured one by 4 percentage points in the median, but by 19 to 28 in copper, TiN and AuAl₂, and in an earlier test by 38 in VN."}, "notes": ["The spectrum is that of independent particles, without local fields or spin–orbit coupling. The free electrons' damping isn't calculated, but taken as 0.1 eV. The transitions between bands are smeared by 0.1 eV, and their lifetimes, which would smooth peaks and dips, are left out.", "A reflectance is a flat surface's at normal incidence, and the colour is that of its mirror reflection in daylight. They and ε are means over polarisations. The film is free-standing and has that mean ε, and the sunlight is AM1.5G. The sphere is far smaller than the wavelength, and a value for a range is a mean over photon energy.", "The lowest plasmon is taken as the first energy at which ε₁ rises through zero with an ε₂ under 2, or under 5 if that zero is sharp. The strongest peak of energy loss can lie far higher. Over 8 eV ε₁ often grazes zero, so the plasmon can be many eV wide, and another zero could have counted. Its energy hasn't been tested against measurement."], "values": {"unscreened_plasma_energy_of_free_electrons_eV": 1.41, "least_unscreened_plasma_energy_over_polarisations_eV": 0.78, "polarisation_of_plasmon_and_onset": "along c", "lowest_plasmon_eV": 8.88, "interband_onset_eV": null, "reflectance_percent": {"450 nm": 46, "550 nm": 50, "633 nm": 49, "650 nm": 49}, "permittivity_at_633_nm": {"ε1": 6.1, "ε2": 19}, "interband_ε2": {"0.5 eV": 40, "0.75 eV": 28, "1 eV": 32, "1.25 eV": 26, "1.5 eV": 29, "2 eV": 19, "3 eV": 14, "5 eV": 9.3}, "colour_CIELAB": {"L*": 76, "a*": -1, "b*": 4, "C*": 4}, "sunlight_absorbed_by_an_opaque_piece_percent": 48, "daylight_through_a_10_nm_film_percent": 24, "width_of_hyperbolic_range_eV": 0.0, "absorption_of_a_small_sphere_in_water_um2_per_um3": {"400 to 700 nm": 13, "700 to 1350 nm": 4.3}, "mean_interband_ε2_from_800_to_2500_nm": 30}, "structure": {"cell": {"a": 10.236, "c": 3.399}, "sites": [["Ni", "2c", "1/3", "2/3", 0], ["Nb", "3f", 0.4532, 0, 0], ["Nb", "6k", 0.1974, 0.7377, 0.5], ["S", "3f", 0.6991, 0, 0], ["S", "3g", 0.2738, 0, 0.5]], "relaxed_in": "r²SCAN", "starting_structure": "a calculated one from the Open Quantum Materials Database"}, "ground_state": {"method": "r²SCAN", "program": "dft", "energy_above_hull_meV_per_atom": 0, "magnetic_order": "none"}, "notes_on_the_results": {"notes": ["The free electrons' plasma energy is 1.41 eV (0.8 across c and 2.2 along c). The plasmon is given for light polarised along c, where the crystal conducts best. That polarisation's ε₁ first rises through zero at 0.24 eV, but with an ε₂ of 111 that is too damped to count as a plasmon. The lowest zero that is sharp, or has little loss, is the plasmon at 8.88 eV.", "For light polarised along c, the ε₂ of the transitions between bands is already over 1 at 0.3 eV, the lowest energy that is looked at, so no onset is given. A clear window, in which it stays under 1 just above the plasmon, is looked for only where the plasmon lies under 5 eV.", "The absorption of a small sphere of it in water has no strong, clear peak between 0.5 and 5 eV, but rises to 53 μm² per μm³ by 5 eV. The sphere's plasmon needs ε₁ near −3.5 and a small ε₂.", "From 6.44 eV to 7.31 eV, ε₁ is negative for one polarisation and positive for another, and that is the widest of several such stretches. But to count as hyperbolic it has to be larger in size than ε₂ in both, and no such range is 0.05 eV wide. Within that stretch it comes nearest at 6.88 eV, where ε is 0.72 + 6.0i across c and −1.1 + 6.8i along c."]}, "run_times": {"this_property": ["r²SCAN single point with independent-particle optics (17 atoms, 325 k-points, 240 bands, k·p interpolation between the k-points): 4.5 min on 4 vCPUs (AMD EPYC)."]}}